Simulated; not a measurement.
{"formula": "MgAgZnAl2", "space_group": "I4mm", "property": "optical response and colour of a metal", "method": {"name": "r²SCAN", "program": "dft", "known_error": "In our tests on 21 metals, its reflectance near 633 nm missed the measured one by 4 percentage points in the median, but by 19 to 28 in copper, TiN and AuAl₂, and in an earlier test by 38 in VN."}, "notes": ["The spectrum is that of independent particles, without local fields or spin–orbit coupling. The free electrons' damping isn't calculated, but taken as 0.1 eV. The transitions between bands are smeared by 0.1 eV, and their lifetimes, which would smooth peaks and dips, are left out.", "A reflectance is a flat surface's at normal incidence, and the colour is that of its mirror reflection in daylight. They and ε are means over polarisations. The film is free-standing and has that mean ε, and the sunlight is AM1.5G. The sphere is far smaller than the wavelength, and a value for a range is a mean over photon energy.", "r²SCAN puts the filled d bands of Ag too high, so any transitions from them begin too low, in a true metal by some tenths of an eV.", "The lowest plasmon is taken as the first energy at which ε₁ rises through zero with an ε₂ under 2, or under 5 if that zero is sharp. The strongest peak of energy loss can lie far higher. Over 8 eV ε₁ often grazes zero, so the plasmon can be many eV wide, and another zero could have counted. Its energy hasn't been tested against measurement."], "structure": {"cell": {"a": 3.845, "c": 12.273}, "sites": [["Mg", "2a", 0, 0, 0], ["Ag", "2a", 0, 0, 0.3931], ["Zn", "2a", 0, 0, 0.5998], ["Al", "4b", 0, 0.5, 0.2417]], "relaxed_in": "r²SCAN", "starting_structure": "a calculated one from the Alexandria database"}, "values": {"unscreened_plasma_energy_of_free_electrons_eV": 7.16, "least_unscreened_plasma_energy_over_polarisations_eV": 5.84, "polarisation_of_plasmon_and_onset": "across c", "lowest_plasmon_eV": 12.43, "interband_onset_eV": null, "reflectance_percent": {"450 nm": 72, "550 nm": 70, "633 nm": 69, "650 nm": 69}, "permittivity_at_633_nm": {"ε1": -1.5, "ε2": 30}, "interband_ε2": {"0.5 eV": 92, "0.75 eV": 56, "1 eV": 20, "1.25 eV": 14, "1.5 eV": 14, "2 eV": 31, "3 eV": 15, "5 eV": 2.8}, "plasmonic_quality_−ε1/ε2_at_633_nm": 0.05, "colour_CIELAB": {"L*": 87, "a*": 0, "b*": -2, "C*": 2}, "sunlight_absorbed_by_an_opaque_piece_percent": 26, "daylight_through_a_10_nm_film_percent": 13, "width_of_hyperbolic_range_eV": 0.1, "absorption_of_a_small_sphere_in_water_um2_per_um3": {"400 to 700 nm": 9.5, "700 to 1350 nm": 3.9}, "mean_interband_ε2_from_800_to_2500_nm": 36}, "ground_state": {"method": "r²SCAN", "program": "dft", "energy_above_hull_meV_per_atom": 116, "magnetic_order": "none"}, "notes_on_the_results": {"notes": ["The free electrons' plasma energy is 7.16 eV (7.7 across c and 5.8 along c). The plasmon is given for light polarised across c, where the crystal conducts best. With the transitions between bands, the lowest plasmon lies at 12.43 eV, where that polarisation's ε₁ rises through zero and ε₂, with the free electrons' part, is 0.66.", "Up to 8 eV, the mean ε₂ of the transitions between bands has local peaks of 96 at 0.5 eV and 31 at 2.1 eV. For light polarised across c, the ε₂ of the transitions between bands is already over 1 at 0.3 eV, the lowest energy that is looked at, so no onset is given. A clear window, in which it stays under 1 just above the plasmon, is looked for only where the plasmon lies under 5 eV.", "At 633 nm, by axis, ε is −15 + 20i across c and 26 + 52i along c. Depending on the polarisation, it reflects 71% across c and 64% along c, a contrast of 7 points.", "Between 0.5 and 5 eV, a small sphere of it in water absorbs with its most prominent peak at 1.20 eV, where its cross-section for each volume is 5.6 μm² per μm³ and ε is −2.9 + 8.9i for the polarisation that absorbs most. By 5 eV that cross-section has risen further, to 126. The sphere's plasmon needs ε₁ near −3.5 and a small ε₂.", "From 1.42 eV to 1.52 eV the crystal is hyperbolic: ε₁ is negative for one polarisation and positive for another, and in both larger in size than ε₂. The loss matters least at 1.48 eV, where ε is −22 + 17i across c and 14 + 11i along c. Its lower end is set by the positive ε₁, and just beyond it ε is 9.4 + 9.8i along c. Its upper end is set by the negative ε₁, and just beyond it ε is −18 + 19i across c."]}, "run_times": {"this_property": ["r²SCAN single point with independent-particle optics (5 atoms, 800 k-points, 400-point k-mesh for the optics, 53 bands, k·p interpolation between the k-points): 58 s on 4 vCPUs (Intel Xeon)."]}}